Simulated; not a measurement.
{"material": "amorphous Ta₀.₈Y₀.₂O₂.₃ on GaN", "family": "amorphous insulators on GaN and silicon carbide", "design": {"channel": "GaN", "host": "Ta", "guest": "Y", "share": 0.2, "nitrogen": 0}, "what": "one periodic stack of amorphous Ta₀.₈Y₀.₂O₂.₃ and GaN(0001), with two interfaces", "formula": "Ga120Ta24Y6H18N120O78", "method": "Quenched from the melt with the learned potential PET-MAD, and partly relaxed in r²SCAN with the channel's inner planes held. The barriers use this stack's line-up, HSE06 edges for the channel, and dielectric-dependent PBE0 edges for the vibrating glass. The channel is two mirrored halves, whose backs are capped with hydrogen and face each other across a gap.", "check_against_measurements": {"summary": "Barriers for holes were compared with 18 photoemission values from three groups, mostly of simple oxides on GaN. A change of insulator within one group's values was 0.63 eV off, against 1.03 eV for predicting no change, but among the metal oxides alone it was hardly better than predicting no change. Barriers for electrons failed the same check (1.6 eV off, no better than no change), and oxynitrides, the interface's own dipole and the other properties are unchecked.", "properties": {"barrier for holes": {"bar": "missed, with an error in a change of 0.63 eV, where 0.5 was allowed and predicting no change gives 1.03", "least_change_taken_as_resolved": "0.65 eV"}}, "failed": {"barrier for electrons": "an error in a change of 1.63 eV, against a bar of 0.50 and 1.60 for predicting no change"}}, "known_limit": "Against 12 measured cases on GaN and SiC, ten of this method's conduction edges were within about 0.8 eV, as often high as low. MgO's was about 3 eV too low, and that of an oxide of Al and Ti 1.5 eV too high. So a change in the barrier for electrons between insulators was no better than predicting none.", "caveats": ["By our own rule, a cell is partly crystallised if its cations' strongest Bragg peak is over half a perfect crystal's. Glassy ones have 0.15 to 0.4 of it, and some lie between.", "The hybrid's gaps of these glasses can miss those of real films by about 2 eV either way. Silica's is 9.9 eV against a measured 8.9 (Afanas'ev and Stesmans, 2000), and MgO's barriers on GaN are 2.3 eV for holes and 0.1 for electrons, against a measured 1.2 and 2.8 (Supardan and colleagues, 2019)."], "against_photoemission": "This very pair wasn't compared. In the check's Ta₂O₅ on GaN, the insulator's conduction edge over the channel's valence edge is 0.78 eV above one group's measured value, and the barrier for holes is 0.44 eV above one group's measured value. This design may miss by another amount.", "quench_ps": 13.8, "partly_crystallised": false, "strongest_bragg_peak_of_the_cations": 0.227, "barriers_ev": {"electrons": 1.311, "holes": 1.103}, "r2scan_gap_at_one_k_point_ev": 2.303, "largest_force_left_ev_angstrom": 0.127, "structure_from_learned_potential": {"lattice_angstrom": [[9.567, 5.524, 0.0], [-9.567, 5.524, 0.0], [0.0, 0.0, 46.112]], "sites_fractional": [["Ga", 0.0012, 0.5036, 0.6075], ["Ga", 0.167, 0.8365, 0.6074], ["Ga", 0.008, 0.0039, 0.6089], ["Ga", 0.164, 0.3317, 0.61], ["Ga", 0.3298, 0.6706, 0.6089], ["Ga", 0.3368, 0.1734, 0.6085], ["Ga", 0.5007, 0.5078, 0.6105], ["Ga", 0.6602, 0.847, 0.6078], ["Ga", 0.5136, 0.9944, 0.6079], ["Ga", 0.6658, 0.3337, 0.6085], ["Ga", 0.8342, 0.6749, 0.6074], ["Ga", 0.8328, 0.1682, 0.609], ["N", 0.1649, 0.6692, 0.5937], ["N", 0.3426, 0.0044, 0.5972], ["N", 0.1691, 0.1705, 0.594], ["N", 0.3299, 0.501, 0.5967], ["N", 0.4904, 0.8248, 0.591], ["N", 0.5032, 0.3419, 0.5953], ["N", 0.6652, 0.6761, 0.5958], ["N", 0.8389, 0.0039, 0.5958], ["N", 0.6685, 0.1692, 0.5941], ["N", 0.8323, 0.5036, 0.5956], ["N", 0.0027, 0.838, 0.5932], ["N", 0.0005, 0.3356, 0.5944], ["Ga", 0.167, 0.667, 0.5519], ["Ga", 0.3351, 0.0007, 0.5531], ["Ga", 0.1666, 0.1674, 0.5522], ["Ga", 0.3327, 0.5002, 0.5533], ["Ga", 0.4985, 0.8318, 0.5505], ["Ga", 0.5005, 0.335, 0.5527], ["Ga", 0.6657, 0.6678, 0.5529], ["Ga", 0.8346, 0.0006, 0.5527], ["Ga", 0.6672, 0.167, 0.5521], ["Ga", 0.8334, 0.5004, 0.5525], ["Ga", 0.0004, 0.8343, 0.5517], ["Ga", 0.0005, 0.3334, 0.5524], ["N", 0.0, 0.5, 0.5383], ["N", 0.1667, 0.8333, 0.5383], ["N", 0.0, 0.0, 0.5383], ["N", 0.1667, 0.3333, 0.5383], ["N", 0.3333, 0.6667, 0.5383], ["N", 0.3333, 0.1667, 0.5383], ["N", 0.5, 0.5, 0.5383], ["N", 0.6667, 0.8333, 0.5383], ["N", 0.5, 0.0, 0.5383], ["N", 0.6667, 0.3333, 0.5383], ["N", 0.8333, 0.6667, 0.5383], ["N", 0.8333, 0.1667, 0.5383], ["Ga", 0.0, 0.5, 0.4958], ["Ga", 0.1667, 0.8333, 0.4958], ["Ga", 0.0, 0.0, 0.4958], ["Ga", 0.1667, 0.3333, 0.4958], ["Ga", 0.3333, 0.6667, 0.4958], ["Ga", 0.3333, 0.1667, 0.4958], ["Ga", 0.5, 0.5, 0.4958], ["Ga", 0.6667, 0.8333, 0.4958], ["Ga", 0.5, 0.0, 0.4958], ["Ga", 0.6667, 0.3333, 0.4958], ["Ga", 0.8333, 0.6667, 0.4958], ["Ga", 0.8333, 0.1667, 0.4958], ["N", 0.1667, 0.6667, 0.4819], ["N", 0.3333, 1.0, 0.4819], ["N", 0.1667, 0.1667, 0.4819], ["N", 0.3333, 0.5, 0.4819], ["N", 0.5, 0.8333, 0.4819], ["N", 0.5, 0.3333, 0.4819], ["N", 0.6667, 0.6667, 0.4819], ["N", 0.8333, 1.0, 0.4819], ["N", 0.6667, 0.1667, 0.4819], ["N", 0.8333, 0.5, 0.4819], ["N", 0.0, 0.8333, 0.4819], ["N", 1.0, 0.3333, 0.4819], ["Ga", 0.1667, 0.6667, 0.4395], ["Ga", 0.3333, 1.0, 0.4395], ["Ga", 0.1667, 0.1667, 0.4395], ["Ga", 0.3333, 0.5, 0.4395], ["Ga", 0.5, 0.8333, 0.4395], ["Ga", 0.5, 0.3333, 0.4395], ["Ga", 0.6667, 0.6667, 0.4395], ["Ga", 0.8333, 1.0, 0.4395], ["Ga", 0.6667, 0.1667, 0.4395], ["Ga", 0.8333, 0.5, 0.4395], ["Ga", 0.0, 0.8333, 0.4395], ["Ga", 1.0, 0.3333, 0.4395], ["N", 0.0, 0.5, 0.4256], ["N", 0.1667, 0.8333, 0.4256], ["N", 0.0, 0.0, 0.4256], ["N", 0.1667, 0.3333, 0.4256], ["N", 0.3333, 0.6667, 0.4256], ["N", 0.3333, 0.1667, 0.4256], ["N", 0.5, 0.5, 0.4256], ["N", 0.6667, 0.8333, 0.4256], ["N", 0.5, 0.0, 0.4256], ["N", 0.6667, 0.3333, 0.4256], ["N", 0.8333, 0.6667, 0.4256], ["N", 0.8333, 0.1667, 0.4256], ["Ga", 0.0, 0.5, 0.3832], ["Ga", 0.1667, 0.8333, 0.3832], ["Ga", 0.0, 0.0, 0.3832], ["Ga", 0.1667, 0.3333, 0.3832], ["Ga", 0.3333, 0.6667, 0.3832], ["Ga", 0.3333, 0.1667, 0.3832], ["Ga", 0.5, 0.5, 0.3832], ["Ga", 0.6667, 0.8333, 0.3832], ["Ga", 0.5, 0.0, 0.3832], ["Ga", 0.6667, 0.3333, 0.3832], ["Ga", 0.8333, 0.6667, 0.3832], ["Ga", 0.8333, 0.1667, 0.3832], ["N", 0.1667, 0.6667, 0.3693], ["N", 0.3333, 1.0, 0.3693], ["N", 0.1667, 0.1667, 0.3693], ["N", 0.3333, 0.5, 0.3693], ["N", 0.5, 0.8333, 0.3693], ["N", 0.5, 0.3333, 0.3693], ["N", 0.6667, 0.6667, 0.3693], ["N", 0.8333, 1.0, 0.3693], ["N", 0.6667, 0.1667, 0.3693], ["N", 0.8333, 0.5, 0.3693], ["N", 0.0, 0.8333, 0.3693], ["N", 1.0, 0.3333, 0.3693], ["H", 0.3333, 1.0, 0.3472], ["H", 0.1667, 0.1667, 0.3472], ["H", 0.3333, 0.5, 0.3472], ["H", 0.5, 0.8333, 0.3472], ["H", 0.6667, 0.6667, 0.3472], ["H", 0.6667, 0.1667, 0.3472], ["H", 0.8333, 0.5, 0.3472], ["H", 0.0, 0.8333, 0.3472], ["H", 1.0, 0.3333, 0.3472], ["Ga", 0.0049, 0.5046, 0.0008], ["Ga", 0.171, 0.8378, 0.9994], ["Ga", 0.0025, 0.0008, 0.9988], ["Ga", 0.1694, 0.3349, 0.0016], ["Ga", 0.3381, 0.6678, 0.0006], ["Ga", 0.3407, 0.1705, 0.0019], ["Ga", 0.5073, 0.503, 0.0021], ["Ga", 0.6678, 0.8353, 0.0018], ["Ga", 0.502, 0.0007, 0.999], ["Ga", 0.6777, 0.3357, 0.0003], ["Ga", 0.8358, 0.6665, 0.9995], ["Ga", 0.8379, 0.1681, 0.9999], ["N", 0.1726, 0.6716, 0.0132], ["N", 0.3372, 0.0022, 0.0146], ["N", 0.1697, 0.1666, 0.0132], ["N", 0.338, 0.5007, 0.0149], ["N", 0.5015, 0.8356, 0.014], ["N", 0.5087, 0.3364, 0.0141], ["N", 0.6709, 0.6693, 0.0147], ["N", 0.8375, 0.0028, 0.014], ["N", 0.6693, 0.1648, 0.0136], ["N", 0.839, 0.5049, 0.0147], ["N", 0.0029, 0.8342, 0.0132], ["N", 0.0038, 0.336, 0.0143], ["Ga", 0.1675, 0.6677, 0.056], ["Ga", 0.3339, 0.9997, 0.0564], ["Ga", 0.1665, 0.166, 0.0561], ["Ga", 0.334, 0.5003, 0.0568], ["Ga", 0.5001, 0.8341, 0.0563], ["Ga", 0.5016, 0.3337, 0.0566], ["Ga", 0.6678, 0.6671, 0.0567], ["Ga", 0.8344, 0.0009, 0.0562], ["Ga", 0.6667, 0.1659, 0.056], ["Ga", 0.834, 0.501, 0.0565], ["Ga", 0.0004, 0.8334, 0.0557], ["Ga", 0.0001, 0.3336, 0.0564], ["N", 0.0, 0.5, 0.0702], ["N", 0.1667, 0.8333, 0.0702], ["N", 0.0, 0.0, 0.0702], ["N", 0.1667, 0.3333, 0.0702], ["N", 0.3333, 0.6667, 0.0702], ["N", 0.3333, 0.1667, 0.0702], ["N", 0.5, 0.5, 0.0702], ["N", 0.6667, 0.8333, 0.0702], ["N", 0.5, 0.0, 0.0702], ["N", 0.6667, 0.3333, 0.0702], ["N", 0.8333, 0.6667, 0.0702], ["N", 0.8333, 0.1667, 0.0702], ["Ga", 0.0, 0.5, 0.1126], ["Ga", 0.1667, 0.8333, 0.1126], ["Ga", 0.0, 0.0, 0.1126], ["Ga", 0.1667, 0.3333, 0.1126], ["Ga", 0.3333, 0.6667, 0.1126], ["Ga", 0.3333, 0.1667, 0.1126], ["Ga", 0.5, 0.5, 0.1126], ["Ga", 0.6667, 0.8333, 0.1126], ["Ga", 0.5, 0.0, 0.1126], ["Ga", 0.6667, 0.3333, 0.1126], ["Ga", 0.8333, 0.6667, 0.1126], ["Ga", 0.8333, 0.1667, 0.1126], ["N", 0.1667, 0.6667, 0.1265], ["N", 0.3333, 1.0, 0.1265], ["N", 0.1667, 0.1667, 0.1265], ["N", 0.3333, 0.5, 0.1265], ["N", 0.5, 0.8333, 0.1265], ["N", 0.5, 0.3333, 0.1265], ["N", 0.6667, 0.6667, 0.1265], ["N", 0.8333, 1.0, 0.1265], ["N", 0.6667, 0.1667, 0.1265], ["N", 0.8333, 0.5, 0.1265], ["N", 0.0, 0.8333, 0.1265], ["N", 1.0, 0.3333, 0.1265], ["Ga", 0.1667, 0.6667, 0.169], ["Ga", 0.3333, 1.0, 0.169], ["Ga", 0.1667, 0.1667, 0.169], ["Ga", 0.3333, 0.5, 0.169], ["Ga", 0.5, 0.8333, 0.169], ["Ga", 0.5, 0.3333, 0.169], ["Ga", 0.6667, 0.6667, 0.169], ["Ga", 0.8333, 1.0, 0.169], ["Ga", 0.6667, 0.1667, 0.169], ["Ga", 0.8333, 0.5, 0.169], ["Ga", 0.0, 0.8333, 0.169], ["Ga", 1.0, 0.3333, 0.169], ["N", 0.0, 0.5, 0.1828], ["N", 0.1667, 0.8333, 0.1828], ["N", 0.0, 0.0, 0.1828], ["N", 0.1667, 0.3333, 0.1828], ["N", 0.3333, 0.6667, 0.1828], ["N", 0.3333, 0.1667, 0.1828], ["N", 0.5, 0.5, 0.1828], ["N", 0.6667, 0.8333, 0.1828], ["N", 0.5, 0.0, 0.1828], ["N", 0.6667, 0.3333, 0.1828], ["N", 0.8333, 0.6667, 0.1828], ["N", 0.8333, 0.1667, 0.1828], ["Ga", 0.0, 0.5, 0.2253], ["Ga", 0.1667, 0.8333, 0.2253], ["Ga", 0.0, 0.0, 0.2253], ["Ga", 0.1667, 0.3333, 0.2253], ["Ga", 0.3333, 0.6667, 0.2253], ["Ga", 0.3333, 0.1667, 0.2253], ["Ga", 0.5, 0.5, 0.2253], ["Ga", 0.6667, 0.8333, 0.2253], ["Ga", 0.5, 0.0, 0.2253], ["Ga", 0.6667, 0.3333, 0.2253], ["Ga", 0.8333, 0.6667, 0.2253], ["Ga", 0.8333, 0.1667, 0.2253], ["N", 0.1667, 0.6667, 0.2392], ["N", 0.3333, 1.0, 0.2392], ["N", 0.1667, 0.1667, 0.2392], ["N", 0.3333, 0.5, 0.2392], ["N", 0.5, 0.8333, 0.2392], ["N", 0.5, 0.3333, 0.2392], ["N", 0.6667, 0.6667, 0.2392], ["N", 0.8333, 1.0, 0.2392], ["N", 0.6667, 0.1667, 0.2392], ["N", 0.8333, 0.5, 0.2392], ["N", 0.0, 0.8333, 0.2392], ["N", 1.0, 0.3333, 0.2392], ["H", 0.3333, 1.0, 0.2613], ["H", 0.1667, 0.1667, 0.2613], ["H", 0.3333, 0.5, 0.2613], ["H", 0.5, 0.8333, 0.2613], ["H", 0.6667, 0.6667, 0.2613], ["H", 0.6667, 0.1667, 0.2613], ["H", 0.8333, 0.5, 0.2613], ["H", 0.0, 0.8333, 0.2613], ["H", 1.0, 0.3333, 0.2613], ["Ta", 0.9544, 0.546, 0.7806], ["O", 0.8458, 0.3547, 0.6945], ["O", 0.1915, 0.8364, 0.829], ["O", 0.1357, 0.8156, 0.6469], ["O", 0.5653, 0.2645, 0.7898], ["Ta", 0.5924, 0.4209, 0.7582], ["O", 0.9363, 0.679, 0.8685], ["O", 0.9788, 0.985, 0.959], ["O", 0.0378, 0.7488, 0.7767], ["Ta", 0.9723, 0.829, 0.6737], ["O", 0.1122, 0.571, 0.8696], ["O", 0.7826, 0.5256, 0.7628], ["O", 0.5569, 0.1054, 0.6925], ["O", 0.3462, 0.5584, 0.9028], ["Y", 0.5416, 0.8993, 0.6815], ["O", 0.7537, 0.3119, 0.9085], ["O", 0.0489, 0.0075, 0.6485], ["O", 0.038, 0.7263, 0.6949], ["O", 0.3314, 0.7224, 0.6478], ["O", 0.1381, 0.333, 0.7662], ["O", 0.8527, 0.3517, 0.7925], ["O", 0.3225, 0.3671, 0.6963], ["O", 0.859, 0.2105, 0.648], ["Ta", 0.2039, 0.1748, 0.6777], ["O", 0.7576, 0.006, 0.7002], ["O", 0.1937, 0.8773, 0.96], ["O", 0.2125, 0.026, 0.9083], ["O", 0.3548, 0.6416, 0.9613], ["Y", 0.397, 0.0312, 0.7291], ["Ta", 0.5019, 0.5211, 0.6901], ["Y", 0.3032, 0.5015, 0.7978], ["Ta", 0.3476, 0.49, 0.943], ["O", 0.7173, 0.348, 0.9617], ["Ta", 0.1804, 0.4494, 0.8801], ["O", 0.9568, 0.0697, 0.7527], ["Y", 0.4522, 0.9011, 0.8139], ["O", 0.6652, 0.5087, 0.8929], ["O", 0.5024, 0.5393, 0.6501], ["Ta", 0.9962, 0.3461, 0.6704], ["O", 0.3279, 0.9135, 0.7729], ["Ta", 0.0572, 0.6576, 0.842], ["O", 0.0346, 0.5125, 0.6477], ["Ta", 0.8526, 0.9442, 0.7209], ["O", 0.2549, 0.4622, 0.844], ["O", 0.7158, 0.8203, 0.749], ["Ta", 0.8192, 0.8311, 0.943], ["O", 0.3708, 0.3381, 0.9175], ["Ta", 0.7001, 0.2373, 0.8163], ["O", 0.6255, 0.3871, 0.8372], ["Ta", 0.4292, 0.2755, 0.8178], ["Ta", 0.7387, 0.5664, 0.8565], ["O", 0.1954, 0.3503, 0.9614], ["O", 0.5309, 0.1054, 0.8459], ["O", 0.8466, 0.7111, 0.6463], ["O", 0.7901, 0.2648, 0.8535], ["Ta", 0.1174, 0.1445, 0.7758], ["Ta", 0.1427, 0.4384, 0.7312], ["O", 0.1365, 0.3107, 0.6508], ["Ta", 0.5199, 0.7393, 0.7464], ["O", 0.3738, 0.177, 0.9615], ["O", 0.0489, 0.2773, 0.7055], ["Ta", 0.3431, 0.0228, 0.9401], ["Y", 0.5779, 0.7718, 0.8778], ["O", 0.1083, 0.5756, 0.8076], ["O", 0.6174, 0.9505, 0.6368], ["O", 0.4777, 0.9942, 0.959], ["O", 0.1536, 0.5365, 0.6947], ["O", 0.8176, 0.6736, 0.9594], ["O", 0.0358, 0.3823, 0.9115], ["O", 0.4658, 0.7249, 0.7862], ["O", 0.8599, 0.1938, 0.9601], ["O", 0.0328, 0.0107, 0.6997], ["O", 0.6346, 0.4613, 0.6912], ["O", 0.3204, 0.8459, 0.6966], ["O", 0.1333, 0.2487, 0.8831], ["O", 0.8173, 0.7791, 0.6991], ["O", 0.4864, 0.1465, 0.9078], ["O", 0.2258, 0.0772, 0.7589], ["O", 0.4884, 0.4429, 0.7909], ["O", 0.6536, 0.3067, 0.6479], ["O", 0.2932, 0.1067, 0.6991], ["Ta", 0.6361, 0.1523, 0.8809], ["O", 0.0014, 0.5039, 0.9612], ["O", 0.6663, 0.6774, 0.8481], ["Ta", 0.1848, 0.7077, 0.6738], ["O", 0.3241, 0.2079, 0.6469], ["O", 0.6632, 0.0684, 0.803], ["O", 0.032, 0.5025, 0.7479], ["O", 0.8829, 0.5754, 0.8206], ["Ta", 0.1812, 0.9227, 0.7913], ["Ta", 0.2665, 0.1988, 0.8911], ["O", 0.6734, 0.8341, 0.9619], ["O", 0.5427, 0.5346, 0.7369], ["O", 0.0537, 0.9974, 0.8022], ["Ta", 0.6603, 0.3007, 0.6876], ["O", 0.3206, 0.5685, 0.7442], ["O", 0.3762, 0.2558, 0.8586], ["O", 0.5097, 0.8911, 0.7352], ["O", 0.7714, 0.819, 0.905], ["O", 0.4435, 0.7809, 0.8486], ["O", 0.6452, 0.9986, 0.8896], ["Ta", 0.8916, 0.3472, 0.9384], ["O", 0.5059, 0.4967, 0.9608], ["Y", 0.5907, 0.3692, 0.9293], ["O", 0.3312, 0.0847, 0.813], ["O", 0.5567, 0.2744, 0.7319], ["O", 0.2541, 0.2721, 0.8063], ["O", 0.5131, 0.6952, 0.7008]]}, "structure_after_r2scan": {"lattice_angstrom": [[9.567, 5.524, 0.0], [-9.567, 5.524, 0.0], [0.0, 0.0, 46.112]], "sites_fractional": [["Ga", 0.9979, 0.5005, 0.6072], ["Ga", 0.1632, 0.8331, 0.6078], ["Ga", 0.0045, 0.0005, 0.6087], ["Ga", 0.161, 0.329, 0.6096], ["Ga", 0.3266, 0.6681, 0.6088], ["Ga", 0.3334, 0.1705, 0.6087], ["Ga", 0.4971, 0.5048, 0.6104], ["Ga", 0.6567, 0.8439, 0.608], ["Ga", 0.5106, 0.9917, 0.6081], ["Ga", 0.6618, 0.3293, 0.6085], ["Ga", 0.8302, 0.6721, 0.6071], ["Ga", 0.8306, 0.1661, 0.6078], ["N", 0.1618, 0.6669, 0.5937], ["N", 0.3391, 0.0015, 0.5975], ["N", 0.166, 0.1675, 0.5939], ["N", 0.327, 0.4988, 0.5965], ["N", 0.4875, 0.8224, 0.5909], ["N", 0.4997, 0.3389, 0.5954], ["N", 0.6611, 0.6731, 0.5956], ["N", 0.8355, 0.0006, 0.5956], ["N", 0.6654, 0.1659, 0.5937], ["N", 0.8286, 0.5005, 0.5957], ["N", 0.9999, 0.8352, 0.5932], ["N", 0.9984, 0.3339, 0.5939], ["Ga", 0.1668, 0.6669, 0.5519], ["Ga", 0.3347, 0.0003, 0.5533], ["Ga", 0.1662, 0.1671, 0.5522], ["Ga", 0.3323, 0.5, 0.5533], ["Ga", 0.4983, 0.8317, 0.5505], ["Ga", 0.5, 0.3347, 0.5528], ["Ga", 0.6649, 0.6676, 0.5528], ["Ga", 0.8341, 1.0, 0.5527], ["Ga", 0.6666, 0.1665, 0.5519], ["Ga", 0.8328, 0.4999, 0.5526], ["Ga", 0.0002, 0.834, 0.5517], ["Ga", 0.0004, 0.3334, 0.5521], ["N", 0.0, 0.5, 0.5383], ["N", 0.1667, 0.8333, 0.5383], ["N", 0.0, 0.0, 0.5383], ["N", 0.1667, 0.3333, 0.5383], ["N", 0.3333, 0.6667, 0.5383], ["N", 0.3333, 0.1667, 0.5383], ["N", 0.5, 0.5, 0.5383], ["N", 0.6667, 0.8333, 0.5383], ["N", 0.5, 0.0, 0.5383], ["N", 0.6667, 0.3333, 0.5383], ["N", 0.8333, 0.6667, 0.5383], ["N", 0.8333, 0.1667, 0.5383], ["Ga", 0.0, 0.5, 0.4958], ["Ga", 0.1667, 0.8333, 0.4958], ["Ga", 0.0, 0.0, 0.4958], ["Ga", 0.1667, 0.3333, 0.4958], ["Ga", 0.3333, 0.6667, 0.4958], ["Ga", 0.3333, 0.1667, 0.4958], ["Ga", 0.5, 0.5, 0.4958], ["Ga", 0.6667, 0.8333, 0.4958], ["Ga", 0.5, 0.0, 0.4958], ["Ga", 0.6667, 0.3333, 0.4958], ["Ga", 0.8333, 0.6667, 0.4958], ["Ga", 0.8333, 0.1667, 0.4958], ["N", 0.1667, 0.6667, 0.4819], ["N", 0.3333, 1.0, 0.4819], ["N", 0.1667, 0.1667, 0.4819], ["N", 0.3333, 0.5, 0.4819], ["N", 0.5, 0.8333, 0.4819], ["N", 0.5, 0.3333, 0.4819], ["N", 0.6667, 0.6667, 0.4819], ["N", 0.8333, 1.0, 0.4819], ["N", 0.6667, 0.1667, 0.4819], ["N", 0.8333, 0.5, 0.4819], ["N", 0.0, 0.8333, 0.4819], ["N", 1.0, 0.3333, 0.4819], ["Ga", 0.1667, 0.6667, 0.4395], ["Ga", 0.3333, 1.0, 0.4395], ["Ga", 0.1667, 0.1667, 0.4395], ["Ga", 0.3333, 0.5, 0.4395], ["Ga", 0.5, 0.8333, 0.4395], ["Ga", 0.5, 0.3333, 0.4395], ["Ga", 0.6667, 0.6667, 0.4395], ["Ga", 0.8333, 1.0, 0.4395], ["Ga", 0.6667, 0.1667, 0.4395], ["Ga", 0.8333, 0.5, 0.4395], ["Ga", 0.0, 0.8333, 0.4395], ["Ga", 1.0, 0.3333, 0.4395], ["N", 0.0, 0.5, 0.4256], ["N", 0.1667, 0.8333, 0.4256], ["N", 0.0, 0.0, 0.4256], ["N", 0.1667, 0.3333, 0.4256], ["N", 0.3333, 0.6667, 0.4256], ["N", 0.3333, 0.1667, 0.4256], ["N", 0.5, 0.5, 0.4256], ["N", 0.6667, 0.8333, 0.4256], ["N", 0.5, 0.0, 0.4256], ["N", 0.6667, 0.3333, 0.4256], ["N", 0.8333, 0.6667, 0.4256], ["N", 0.8333, 0.1667, 0.4256], ["Ga", 0.0, 0.5, 0.3832], ["Ga", 0.1667, 0.8333, 0.3832], ["Ga", 0.0, 0.0, 0.3832], ["Ga", 0.1667, 0.3333, 0.3832], ["Ga", 0.3333, 0.6667, 0.3832], ["Ga", 0.3333, 0.1667, 0.3832], ["Ga", 0.5, 0.5, 0.3832], ["Ga", 0.6667, 0.8333, 0.3832], ["Ga", 0.5, 0.0, 0.3832], ["Ga", 0.6667, 0.3333, 0.3832], ["Ga", 0.8333, 0.6667, 0.3832], ["Ga", 0.8333, 0.1667, 0.3832], ["N", 0.1667, 0.6667, 0.3693], ["N", 0.3333, 1.0, 0.3693], ["N", 0.1667, 0.1667, 0.3693], ["N", 0.3333, 0.5, 0.3693], ["N", 0.5, 0.8333, 0.3693], ["N", 0.5, 0.3333, 0.3693], ["N", 0.6667, 0.6667, 0.3693], ["N", 0.8333, 1.0, 0.3693], ["N", 0.6667, 0.1667, 0.3693], ["N", 0.8333, 0.5, 0.3693], ["N", 0.0, 0.8333, 0.3693], ["N", 1.0, 0.3333, 0.3693], ["H", 0.3333, 1.0, 0.3472], ["H", 0.1667, 0.1667, 0.3472], ["H", 0.3333, 0.5, 0.3472], ["H", 0.5, 0.8333, 0.3472], ["H", 0.6667, 0.6667, 0.3472], ["H", 0.6667, 0.1667, 0.3472], ["H", 0.8333, 0.5, 0.3472], ["H", 0.0, 0.8333, 0.3472], ["H", 1.0, 0.3333, 0.3472], ["Ga", 0.0025, 0.5015, 0.0002], ["Ga", 0.1688, 0.8345, 0.9999], ["Ga", 0.0007, 0.9987, 0.9987], ["Ga", 0.1675, 0.3323, 0.0016], ["Ga", 0.3368, 0.6657, 0.0001], ["Ga", 0.3381, 0.1676, 0.0019], ["Ga", 0.5057, 0.5011, 0.0016], ["Ga", 0.6671, 0.8335, 0.0014], ["Ga", 0.5007, 0.9991, 0.9986], ["Ga", 0.6754, 0.3339, 0.0005], ["Ga", 0.8343, 0.6651, 0.9994], ["Ga", 0.8359, 0.1655, 0.0003], ["N", 0.1707, 0.6679, 0.013], ["N", 0.3359, 0.9999, 0.0146], ["N", 0.1679, 0.1645, 0.0133], ["N", 0.3366, 0.4988, 0.0147], ["N", 0.5003, 0.8338, 0.0136], ["N", 0.5067, 0.3343, 0.014], ["N", 0.6693, 0.6672, 0.0146], ["N", 0.8362, 0.0006, 0.0141], ["N", 0.6676, 0.1631, 0.0137], ["N", 0.8377, 0.5032, 0.0145], ["N", 0.0013, 0.8325, 0.0134], ["N", 0.0021, 0.3338, 0.0143], ["Ga", 0.1672, 0.667, 0.0559], ["Ga", 0.3339, 0.9995, 0.0564], ["Ga", 0.1661, 0.1657, 0.0562], ["Ga", 0.3338, 0.5001, 0.0567], ["Ga", 0.4999, 0.8339, 0.0561], ["Ga", 0.5013, 0.3337, 0.0565], ["Ga", 0.6675, 0.6668, 0.0566], ["Ga", 0.8341, 0.0005, 0.0562], ["Ga", 0.6663, 0.1656, 0.056], ["Ga", 0.834, 0.501, 0.0564], ["Ga", 1.0, 0.8331, 0.0558], ["Ga", 0.9999, 0.3335, 0.0564], ["N", 0.0, 0.5, 0.0702], ["N", 0.1667, 0.8333, 0.0702], ["N", 0.0, 0.0, 0.0702], ["N", 0.1667, 0.3333, 0.0702], ["N", 0.3333, 0.6667, 0.0702], ["N", 0.3333, 0.1667, 0.0702], ["N", 0.5, 0.5, 0.0702], ["N", 0.6667, 0.8333, 0.0702], ["N", 0.5, 0.0, 0.0702], ["N", 0.6667, 0.3333, 0.0702], ["N", 0.8333, 0.6667, 0.0702], ["N", 0.8333, 0.1667, 0.0702], ["Ga", 0.0, 0.5, 0.1126], ["Ga", 0.1667, 0.8333, 0.1126], ["Ga", 0.0, 0.0, 0.1126], ["Ga", 0.1667, 0.3333, 0.1126], ["Ga", 0.3333, 0.6667, 0.1126], ["Ga", 0.3333, 0.1667, 0.1126], ["Ga", 0.5, 0.5, 0.1126], ["Ga", 0.6667, 0.8333, 0.1126], ["Ga", 0.5, 0.0, 0.1126], ["Ga", 0.6667, 0.3333, 0.1126], ["Ga", 0.8333, 0.6667, 0.1126], ["Ga", 0.8333, 0.1667, 0.1126], ["N", 0.1667, 0.6667, 0.1265], ["N", 0.3333, 1.0, 0.1265], ["N", 0.1667, 0.1667, 0.1265], ["N", 0.3333, 0.5, 0.1265], ["N", 0.5, 0.8333, 0.1265], ["N", 0.5, 0.3333, 0.1265], ["N", 0.6667, 0.6667, 0.1265], ["N", 0.8333, 1.0, 0.1265], ["N", 0.6667, 0.1667, 0.1265], ["N", 0.8333, 0.5, 0.1265], ["N", 0.0, 0.8333, 0.1265], ["N", 1.0, 0.3333, 0.1265], ["Ga", 0.1667, 0.6667, 0.169], ["Ga", 0.3333, 1.0, 0.169], ["Ga", 0.1667, 0.1667, 0.169], ["Ga", 0.3333, 0.5, 0.169], ["Ga", 0.5, 0.8333, 0.169], ["Ga", 0.5, 0.3333, 0.169], ["Ga", 0.6667, 0.6667, 0.169], ["Ga", 0.8333, 1.0, 0.169], ["Ga", 0.6667, 0.1667, 0.169], ["Ga", 0.8333, 0.5, 0.169], ["Ga", 0.0, 0.8333, 0.169], ["Ga", 1.0, 0.3333, 0.169], ["N", 0.0, 0.5, 0.1828], ["N", 0.1667, 0.8333, 0.1828], ["N", 0.0, 0.0, 0.1828], ["N", 0.1667, 0.3333, 0.1828], ["N", 0.3333, 0.6667, 0.1828], ["N", 0.3333, 0.1667, 0.1828], ["N", 0.5, 0.5, 0.1828], ["N", 0.6667, 0.8333, 0.1828], ["N", 0.5, 0.0, 0.1828], ["N", 0.6667, 0.3333, 0.1828], ["N", 0.8333, 0.6667, 0.1828], ["N", 0.8333, 0.1667, 0.1828], ["Ga", 0.0, 0.5, 0.2253], ["Ga", 0.1667, 0.8333, 0.2253], ["Ga", 0.0, 0.0, 0.2253], ["Ga", 0.1667, 0.3333, 0.2253], ["Ga", 0.3333, 0.6667, 0.2253], ["Ga", 0.3333, 0.1667, 0.2253], ["Ga", 0.5, 0.5, 0.2253], ["Ga", 0.6667, 0.8333, 0.2253], ["Ga", 0.5, 0.0, 0.2253], ["Ga", 0.6667, 0.3333, 0.2253], ["Ga", 0.8333, 0.6667, 0.2253], ["Ga", 0.8333, 0.1667, 0.2253], ["N", 0.1667, 0.6667, 0.2392], ["N", 0.3333, 1.0, 0.2392], ["N", 0.1667, 0.1667, 0.2392], ["N", 0.3333, 0.5, 0.2392], ["N", 0.5, 0.8333, 0.2392], ["N", 0.5, 0.3333, 0.2392], ["N", 0.6667, 0.6667, 0.2392], ["N", 0.8333, 1.0, 0.2392], ["N", 0.6667, 0.1667, 0.2392], ["N", 0.8333, 0.5, 0.2392], ["N", 0.0, 0.8333, 0.2392], ["N", 1.0, 0.3333, 0.2392], ["H", 0.3333, 1.0, 0.2613], ["H", 0.1667, 0.1667, 0.2613], ["H", 0.3333, 0.5, 0.2613], ["H", 0.5, 0.8333, 0.2613], ["H", 0.6667, 0.6667, 0.2613], ["H", 0.6667, 0.1667, 0.2613], ["H", 0.8333, 0.5, 0.2613], ["H", 0.0, 0.8333, 0.2613], ["H", 1.0, 0.3333, 0.2613], ["Ta", 0.9329, 0.518, 0.7805], ["O", 0.8317, 0.3381, 0.6937], ["O", 0.1817, 0.812, 0.8276], ["O", 0.1252, 0.8062, 0.6471], ["O", 0.5408, 0.2396, 0.7897], ["Ta", 0.5716, 0.4002, 0.7583], ["O", 0.9246, 0.6698, 0.8661], ["O", 0.9769, 0.9818, 0.9589], ["O", 0.0197, 0.7224, 0.7777], ["Ta", 0.9613, 0.8186, 0.674], ["O", 0.0981, 0.5552, 0.87], ["O", 0.7622, 0.503, 0.7637], ["O", 0.5399, 0.0886, 0.692], ["O", 0.3294, 0.5427, 0.9026], ["Y", 0.5246, 0.8826, 0.6812], ["O", 0.7362, 0.2935, 0.9086], ["O", 0.0431, 0.0013, 0.6484], ["O", 0.0214, 0.7083, 0.6942], ["O", 0.3206, 0.7129, 0.6479], ["O", 0.1218, 0.3116, 0.7651], ["O", 0.8294, 0.3232, 0.7916], ["O", 0.3094, 0.3544, 0.6959], ["O", 0.8507, 0.2017, 0.6468], ["Ta", 0.1902, 0.1616, 0.6771], ["O", 0.7405, 0.9871, 0.6994], ["O", 0.1869, 0.864, 0.9603], ["O", 0.1978, 0.011, 0.9098], ["O", 0.35, 0.6361, 0.9608], ["Y", 0.3816, 0.0153, 0.7289], ["Ta", 0.4894, 0.5071, 0.69], ["Y", 0.2771, 0.4781, 0.7977], ["Ta", 0.3411, 0.4826, 0.9428], ["O", 0.7098, 0.3419, 0.9616], ["Ta", 0.1629, 0.4293, 0.8806], ["O", 0.9365, 0.0507, 0.7524], ["Y", 0.4306, 0.8738, 0.8134], ["O", 0.6574, 0.4957, 0.8917], ["O", 0.4935, 0.5312, 0.6501], ["Ta", 0.9858, 0.3354, 0.6698], ["O", 0.3099, 0.8975, 0.7721], ["Ta", 0.0431, 0.6361, 0.8416], ["O", 0.0246, 0.5036, 0.6474], ["Ta", 0.8326, 0.9249, 0.7208], ["O", 0.2297, 0.4384, 0.8441], ["O", 0.6956, 0.8012, 0.7489], ["Ta", 0.8181, 0.8275, 0.9427], ["O", 0.3668, 0.3332, 0.9174], ["Ta", 0.676, 0.2139, 0.8159], ["O", 0.6055, 0.3693, 0.8361], ["Ta", 0.4052, 0.2534, 0.8179], ["Ta", 0.7261, 0.5501, 0.8547], ["O", 0.1896, 0.3437, 0.9613], ["O", 0.5089, 0.0884, 0.8461], ["O", 0.8357, 0.7112, 0.6455], ["O", 0.7689, 0.2446, 0.8531], ["Ta", 0.0944, 0.1202, 0.7762], ["Ta", 0.1254, 0.4183, 0.7309], ["O", 0.1281, 0.3049, 0.6499], ["Ta", 0.5003, 0.7216, 0.7462], ["O", 0.3612, 0.1666, 0.9616], ["O", 0.0362, 0.2606, 0.7042], ["Ta", 0.3321, 0.0122, 0.9406], ["Y", 0.573, 0.7607, 0.8769], ["O", 0.0883, 0.5471, 0.8072], ["O", 0.6077, 0.9419, 0.6373], ["O", 0.4753, 0.9935, 0.9586], ["O", 0.1373, 0.521, 0.6947], ["O", 0.8154, 0.67, 0.9592], ["O", 0.0142, 0.3637, 0.9108], ["O", 0.4421, 0.7023, 0.7861], ["O", 0.8489, 0.1821, 0.9603], ["O", 0.0144, 0.9941, 0.6993], ["O", 0.6192, 0.4433, 0.6905], ["O", 0.3045, 0.8305, 0.697], ["O", 0.1224, 0.2316, 0.8854], ["O", 0.8029, 0.7613, 0.6992], ["O", 0.4667, 0.1387, 0.9069], ["O", 0.203, 0.0562, 0.7585], ["O", 0.4617, 0.4173, 0.7902], ["O", 0.6403, 0.2905, 0.6475], ["O", 0.2753, 0.0889, 0.6984], ["Ta", 0.617, 0.137, 0.8807], ["O", 0.9936, 0.4918, 0.9606], ["O", 0.6556, 0.6624, 0.8464], ["Ta", 0.1703, 0.6934, 0.6739], ["O", 0.3151, 0.2015, 0.647], ["O", 0.6396, 0.0445, 0.803], ["O", 0.01, 0.4782, 0.7474], ["O", 0.8639, 0.5438, 0.8211], ["Ta", 0.1611, 0.8999, 0.7911], ["Ta", 0.2588, 0.1857, 0.8926], ["O", 0.6719, 0.8288, 0.9617], ["O", 0.5278, 0.5164, 0.7365], ["O", 0.029, 0.9686, 0.8016], ["Ta", 0.646, 0.2839, 0.6872], ["O", 0.3017, 0.5509, 0.7438], ["O", 0.3571, 0.2406, 0.8586], ["O", 0.4929, 0.8751, 0.7354], ["O", 0.7665, 0.8124, 0.9048], ["O", 0.4319, 0.7601, 0.8485], ["O", 0.6248, 0.9827, 0.8893], ["Ta", 0.8763, 0.3339, 0.9388], ["O", 0.501, 0.4908, 0.9605], ["Y", 0.5825, 0.3617, 0.9288], ["O", 0.3053, 0.0628, 0.8134], ["O", 0.5394, 0.2572, 0.7315], ["O", 0.2285, 0.2483, 0.8066], ["O", 0.497, 0.6796, 0.7012]]}, "definitions": "The barrier for holes is the channel's valence edge less the insulator's, and that for electrons is the insulator's conduction edge less the channel's. By our own rule, the glass's valence edge passes over one filled level for every 20 anions, which in oxides usually puts it 0.2 to 0.7 eV under the highest, and with nitrogen can put it further. Its conduction edge passes over up to as many empty levels that are spread over fewer than ten atoms.", "run_times": ["r²SCAN and HSE06 on the channel's crystal (4 atoms): 11 s on 16 vCPUs (Intel Xeon).", "melt, quench and vibrations of the glass with PET-MAD, 6 runs (99 atoms): 1,159 to 2,492 s each on 4 vCPUs (AMD EPYC, Intel Xeon).", "r²SCAN relaxation of the glass in the DFT code, 6 runs (99 atoms): 208 to 518 s each on 16 vCPUs (AMD EPYC, Intel Xeon).", "levels of the glass in the DFT code, once with HSE06 and twice with dielectric-dependent PBE0, 6 runs (99 atoms): 199 to 825 s each on 16 vCPUs (AMD EPYC, Intel Xeon).", "melt and quench of the insulator on the channel with PET-MAD, 10 runs (276 atoms): 1,174 to 1,927 s each on 16 vCPUs (AMD EPYC).", "r²SCAN relaxation of the stack in the DFT code, 10 runs (366 atoms): 521 to 1,142 s each on 16 vCPUs (Intel Xeon)."]}